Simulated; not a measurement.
{"formula": "Cu2VO3(AsO4)", "space_group": "Cm", "property": "effective masses", "method": {"name": "r²SCAN without spin–orbit coupling or phonons, as the bare bands' conductivity masses, averaged over each edge's carriers at 300 K", "program": "The DFT code and BoltzTraP2 26.3.1", "known_error": "We have no test on magnets or on bands as narrow as its electrons' and holes', whose masses depend strongly on the functional, and whose real carriers often hop as small polarons."}, "notes": ["A carrier's mass is the harmonic mean over directions.", "The distance to the next band is the least at one k-point, among the states within 0.1 eV of the edge.", "The moments are held in their order, which a real crystal may have lost at 300 K. Another order, even of nearly the same energy, can halve or double a heavy mass.", "Values are capped at 50 mₑ. A heavier mass is only rough, and the interpolation's noise can make it far too light.", "The remaining notes are on the crystal's structure and ground state.", "r²SCAN can choose the wrong magnetic order, or give one to a crystal that really has none."], "caution": "Some of these results are doubtful; see the notes after them.", "values": {"electron_mass_mₑ": 8.0, "electron_masses_by_direction_mₑ": {"at 11° from the normal to the bc plane": 4.8, "at 11° from c": 6.0, "along b": "over 50"}, "electron_density_of_states_mass_mₑ": 8.4, "effective_density_of_conduction_states_at_300_K_per_cm3": 6.1e+20, "distance_to_the_next_conduction_band_of_its_spin_eV": 0.12, "hole_mass_mₑ": 5.0, "hole_masses_by_direction_mₑ": {"at 6° from a": 2.3, "along b": 7.7, "at 6° from the normal to the ab plane": 27}, "hole_density_of_states_mass_mₑ": 8.0, "effective_density_of_valence_states_at_300_K_per_cm3": 5.6e+20, "distance_to_the_next_valence_band_of_its_spin_eV": 0.03}, "structure": {"cell": {"a": 7.316, "b": 8.199, "c": 4.986, "beta": 111.84}, "sites": [["Cu", "4b", 0, 0.184, 0], ["V", "2a", 0.3165, 0, 0.5581], ["As", "2a", 0.7281, 0, 0.3752], ["O", "2a", 0.1005, 0, 0.2468], ["O", "2a", 0.5118, 0, 0.4332], ["O", "2a", 0.9092, 0, 0.7094], ["O", "4b", 0.2277, 0.3289, 0.1892], ["O", "4b", 0.3279, 0.1642, 0.7586]], "relaxed_in": "r²SCAN", "starting_structure": "a calculated one from the Open Quantum Materials Database"}, "ground_state": {"method": "r²SCAN", "program": "dft", "energy_above_hull_meV_per_atom": 10, "magnetic_order": "antiferromagnetic"}, "notes_on_the_results": {"notes": ["Electrons: 4.80 mₑ at 11° from the normal to the bc plane, 6.04 at 11° from c and 520 along b, with a harmonic mean of 7.98. Their density-of-states mass, with all bands and valleys, is 8.36 mₑ. At the edge's own wavevector, the next band of its spin lies 0.41 eV higher. Among the states within 0.1 eV of the edge, that vertical distance falls to about 0.12 eV.", "HSE06 puts a band edge in another valley, so the masses may differ from these.", "The gap of these bands, 1.33 eV, is well under HSE06's, 3.63, but HSE06 can overstate the gaps of such compounds, so either may be the nearer.", "The magnetic cell is twice as large as the crystal's primitive cell. That folds the bands, so the next band can be the same one, brought from another wavevector.", "The remaining notes are on the crystal's structure and ground state.", "The crystal's relaxation moved far from the starting structure.", "Without a U, the gap in r²SCAN of a compound with moments on an open d shell can be several times too narrow."]}, "run_times": {"this_property": ["r²SCAN single point with band energies, 5 runs (22 atoms, 144 k-points, spin-polarised): from 41 s (bands at 101 k-points) to 2.2 min (bands at 320 k-points) on 16 vCPUs (AMD EPYC), summing to 7.7 min.", "BoltzTraP2, band interpolation and Boltzmann transport (22 atoms, 16 bands, 420 irreducible k-points): 7 s on 4 vCPUs (Intel Xeon).", "Together these used 2.1 vCPU-hours."]}}